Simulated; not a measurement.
{"material": "amorphous Hf₅₀Mg₂₆Al₂₄ oxynitride with 50% N", "nominal_atomic_percent": {"Al": 10.45, "Hf": 21.78, "Mg": 11.32, "N": 28.22, "O": 28.22}, "how_its_cells_were_made": "The learned potential PET-MAD-S 1.6 cooled 6 melts of about 101 atoms (starting temperature 4100 to 4400 K) at 91 to 98 K/ps, with its pressure corrected to DFT's, to 45% of their starting temperature, and then to 300 K in a few ps. VASP, in r²SCAN+rVV10 without spin, then relaxed each glass's atoms and volume at 0 K. Springs kept the hot anions from pairing. So fast a quench leaves more disorder than a real glass has, and the composition may really crystallise or unmix.", "cell": "Number 4 of 6. One cell's values scatter about the glass's.", "atoms_in_the_cell": {"Al": 11, "Hf": 22, "Mg": 12, "N": 29, "O": 29}, "structure": {"method": "A learned potential's quench, last relaxed in r²SCAN+rVV10 by our DFT code.", "cubic_cell_side_angstrom": 10.822, "positions_angstrom": {"Al": [[1.63, 0.1, 0.43], [1.26, 9.49, 4.83], [4.18, 2.22, 6.03], [9.9, 2.21, 6.1], [9.66, 9.77, 0.91], [3.66, 6.86, 8.21], [5.42, 9.37, 8.6], [1.66, 3.65, 4.45], [6.34, 9.12, 3.58], [0.43, 3.06, 8.78], [10.37, 5.36, 6.23]], "Hf": [[6.21, 3.99, 10.37], [3.78, 3.79, 8.43], [3.67, 7.61, 3.05], [5.38, 0.89, 1.16], [9.98, 8.14, 6.97], [4.45, 5.18, 5.52], [9.14, 5.02, 9.48], [3.9, 6.41, 0.19], [9.7, 4.04, 3.5], [9.39, 6.4, 1.32], [7.51, 5.98, 4.77], [6.65, 6.42, 8.28], [7.28, 3.26, 6.85], [6.55, 8.87, 0.5], [9.22, 1.84, 0.61], [6.91, 1.09, 9.37], [2.93, 1.28, 3.16], [1.12, 3.44, 0.83], [7.55, 0.11, 6.31], [1.12, 6.31, 3.17], [6.45, 5.82, 2.01], [4.18, 9.88, 6.03]], "Mg": [[9.89, 0.15, 8.48], [3.85, 0.9, 9.05], [1.16, 7.7, 0.14], [8.01, 0.6, 3.55], [9.27, 8.79, 3.76], [2.01, 9.14, 8.46], [1.7, 1.11, 6.37], [10.62, 0.97, 3.34], [1.17, 5.84, 8.73], [3.99, 4.17, 2.74], [8.65, 8.59, 9.4], [6.31, 2.89, 3.73]], "N": [[2.49, 7.21, 9.53], [7.04, 2.14, 0.36], [6.57, 8.18, 9.34], [4.09, 8.52, 7.64], [5.5, 10.53, 10.17], [8.13, 1.61, 7.68], [8.54, 8.3, 0.72], [5.68, 10.73, 7.3], [3.72, 0.81, 5.02], [5.89, 4.82, 3.91], [0.02, 4.85, 1.92], [6.37, 10.31, 2.17], [8.86, 0.1, 10.32], [7.76, 5.39, 0.3], [2.17, 3.17, 2.7], [0.51, 1.47, 1.12], [10.04, 3.23, 10.2], [4.9, 5.6, 9.16], [5.23, 7.53, 1.41], [8.37, 5.37, 2.96], [2.42, 6.83, 1.54], [0.49, 5.02, 4.67], [8.92, 3.9, 5.65], [1.97, 3.77, 9.62], [4.97, 4.76, 1.04], [5.26, 3.54, 6.64], [5.12, 2.51, 9.36], [7.41, 4.44, 8.54], [3.36, 5.89, 3.91]], "O": [[10.37, 7.49, 2.77], [1.42, 0.04, 3.75], [4.84, 2.19, 2.66], [3.1, 1.99, 7.47], [7.02, 7.48, 3.5], [3.22, 3.5, 5.17], [8.74, 6.86, 8.37], [0.58, 9.49, 0.64], [10.59, 4.49, 7.88], [6.87, 1.65, 5.03], [8.52, 9.6, 7.52], [0.13, 1.71, 7.59], [3.27, 0.35, 1.36], [9.42, 10.41, 2.55], [9.11, 6.67, 5.72], [10.54, 6.32, 10.38], [2.06, 9.94, 6.38], [2.25, 10.8, 9.6], [10.47, 9.05, 5.27], [1.97, 8.18, 3.96], [10.82, 9.14, 8.53], [0.61, 2.33, 5.05], [9.35, 0.81, 5.2], [3.17, 5.5, 7.17], [7.6, 9.72, 4.63], [0.52, 6.71, 7.06], [8.99, 2.26, 2.74], [6.12, 6.33, 6.32], [4.79, 8.89, 4.37]]}}, "density": {"method": "The volume that VASP's r²SCAN+rVV10 gave after the learned potential's quench.", "known_error": "It was 4% from the measured density (root mean square) in 45 oxide glasses and dense films.", "g_per_cm3": 7.06}, "thermal_conductivity": {"method": "Calculated by the harmonic theory of Allen and Feldman, in r²SCAN+rVV10 without spin, by our plane-wave PAW DFT code. That relaxed the cell's atoms again at its volume, to 0.003 eV/Å, and found its force constants by perturbation theory, at 500 eV and Γ. They were interpolated to 4×4×4 wavevectors, with the long-ranged forces of the Born charges. A mode's diffusivity sums its couplings to the others by the heat flux, and we gave that sum's delta function a Gaussian's standard deviation of 1.2 meV, which is four spacings of the lower half of the modes. The modes have Bose–Einstein statistics, and the structure is frozen at every temperature. Anharmonicity, the long free paths of sound waves, any electrons' heat and a film's interfaces are left out.", "known_error": "It usually reads low, and it failed its check on films. For about 55 bulk oxide glasses at room temperature, it gave a median 0.8 of the measured value, and 0.65 to 1.1 for eight in ten. About a quarter of those were measured as diffusivities, which we multiplied by our own heat capacities. For 19 oxide and nitride films the median was 0.8 too, but that range was 0.5 to 1.6, and it predicted the changes between one laboratory's films no better than assuming none. In–Zn and In–Ga–Zn oxides read 0.45 to 0.75, and no oxide of Hf or Zr could be checked. Other temperatures are nearly unchecked, and the cold values can be much lower still, as Si₃N₄'s was at 100 K.", "at_300_k_w_per_m_k": 0.82, "along_x_y_and_z_at_300_k_w_per_m_k": [0.845, 0.79, 0.824], "by_temperature_w_per_m_k": {"100 K": 0.378, "150 K": 0.538, "200 K": 0.661, "250 K": 0.753, "300 K": 0.82, "400 K": 0.904, "500 K": 0.952, "600 K": 0.981}}, "dielectric_response": {"method": "Perturbation theory in r²SCAN+rVV10 by our DFT code, on a shifted 2×2×2 mesh, with the ions' part from the harmonic modes at Γ. One soft mode can dominate that part in a cell.", "known_error": "These weren't themselves checked against measurements. In 356 oxide cells both constants were a median 2% above those of a method in VASP, whose static constant erred by about 25% against measured oxides. That one was 1.6 to 1.8 times too high for five of nine films with much La or Zr, and only 0.4 to 0.6 of the four highest measured constants, those of Nb₂O₅, SrTa₂O₆, LaLuO₃ and a bismuth borate.", "electronic_dielectric_constant": 4.99, "static_dielectric_constant": 21.6, "mean_born_charges_e": {"Al": 2.83, "Hf": 4.55, "Mg": 2.18, "N": -3.02, "O": -2.4}}, "run_times": ["r²SCAN+rVV10 relaxation, perturbation theory with a field and Allen–Feldman sums in our DFT code (103 atoms): 1,042 s on 16 vCPUs (AMD EPYC)."]}